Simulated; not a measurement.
{"formula": "Sc2In3Al", "space_group": "Cmmm", "property": "plasma frequency and Fermi velocity", "method": {"name": "r²SCAN", "program": "The DFT code and BoltzTraP2 26.3.1", "known_error": "In our tests on 28 metals, its plasma frequencies missed the measured ones by 13% in the median and were mostly too high, most of all in the magnets Fe and FeSn, at 1.7 and 2.6 times the measured."}, "notes": ["BoltzTraP2 interpolated the bands from 650 irreducible k-points. The sums over the Fermi surface are at 300 K, without spin–orbit coupling. The plasma frequency is Drude's, unscreened. All electrons are taken to have one mean free path λ, which isn't calculated. Correlations that make electrons heavier are left out."], "values": {"plasma_frequency_eV": 4.26, "rms_fermi_velocity_1e5_m_per_s": 5.57, "resistivity_times_mean_free_path_1e-16_ohm_m2": 16.6, "lowest_plasma_frequency_eV": 3.7, "highest_plasma_frequency_eV": 4.96, "resistivity_times_mean_free_path_along_best_axis_1e-16_ohm_m2": 12.8, "resistivity_times_mean_free_path_along_worst_axis_1e-16_ohm_m2": 20.8}, "structure": {"cell": {"a": 4.365, "b": 13.301, "c": 4.416}, "sites": [["Sc", "4i", 0, 0.3467, 0], ["In", "2c", 0.5, 0, 0.5], ["In", "4j", 0, 0.172, 0.5], ["Al", "2a", 0, 0, 0]], "relaxed_in": "r²SCAN", "starting_structure": "a calculated one, made by putting other elements into a structure from the Materials Project or the Crystallography Open Database and relaxing it with the learned potential PET-OMat"}, "ground_state": {"method": "r²SCAN", "program": "dft", "energy_above_hull_meV_per_atom": 40, "magnetic_order": "none"}, "notes_on_the_results": {"notes": ["The plasma frequency is 4.96 eV along a, 4.02 along c and 3.70 along b, with a root mean square of 4.26. On their own k-mesh, these sums have 0.48 states per eV and atom at the Fermi level.", "The resistivity times λ is 12.8 × 10⁻¹⁶ Ω m² along a, 18.2 along c and 20.8 along b, with a harmonic mean of 16.6."]}, "run_times": {"this_property": ["r²SCAN single point with band energies (6 atoms, 324 k-points, bands at 116 k-points): 11 s on 4 vCPUs (AMD EPYC).", "r²SCAN single point with band energies, 4 runs (6 atoms, 324 k-points): from 7 s (bands at 264 k-points) to 12 s (bands at 320 k-points) on 16 vCPUs (AMD EPYC), summing to 36 s.", "BoltzTraP2, band interpolation and Boltzmann transport, 3 runs (6 atoms, 5 bands): from 5 s (116 irreducible k-points) to 8 s (650 irreducible k-points) on 4 vCPUs (Intel Xeon), summing to 20 s.", "Together these used 12 vCPU-minutes."]}}